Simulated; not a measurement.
{"formula": "Cu2Ag5Au4", "space_group": "P2/m", "property": "orbital make-up of the electronic states", "method": {"name": "r²SCAN, with Löwdin's projections of the states", "program": "our DFT code", "known_error": "In our tests on 61 crystals, our DFT code and VASP agreed within 0.05 eV on a centre and 1 point on a share nine times in ten, but another choice of orbitals often changes a share by 10 to 60% of itself, and typically moves a centre by 0.1 eV, or by 0.3 for an early metal's d and 0.7 for a metal's p."}, "notes": ["Our DFT code projects the states on free atoms' orbitals, made orthogonal by Löwdin's method, and our own script averages over energy, so counts and shares are approximate.", "A shell's centre is the mean energy of the middle 80% of its filled states, over all its element's atoms, and its marks are the means around their 10% and 90% points. Its count includes its share of the bonds, so a formally empty shell has one too.", "Energies are from the Fermi level, and states are counted down to −12 eV. A shell may have gaps between its marks, so its centre is a mean and needn't be a level. Weight in a distant band can pull a mark far out, and the centre too.", "Densities of states are of both spins, and are converged to about 5%, except beside narrow peaks and in dips. Those at the Fermi level are averaged over about 0.1 eV, so beside a steep edge they take in its tail.", "These states are calculated without spin–orbit coupling, which would split Au 5d."], "caution": "Some of these results are doubtful; see the notes after them.", "values": {"filled_shells": {"Cu 3d": {"electrons_per_atom": 9.8, "centre_eV": -2.5, "lower_mark_eV": -4.5, "upper_mark_eV": -1.8}, "Ag 4d": {"electrons_per_atom": 9.9, "centre_eV": -4.62, "lower_mark_eV": -6.1, "upper_mark_eV": -3.1}, "Au 5d": {"electrons_per_atom": 9.8, "centre_eV": -4.56, "lower_mark_eV": -6.2, "upper_mark_eV": -2.5}}, "states_at_the_fermi_level_per_eV_per_atom": 0.26, "mean_states_per_eV_per_atom_in_ranges_from_the_fermi_level": {"−1.5 to 0 eV": 0.27, "−0.3 to 0 eV": 0.26, "0 to 0.3 eV": 0.27, "0 to 1.5 eV": 0.27}, "shares_at_the_fermi_level_percent": {"Au 5d": 11, "Ag 4d": 7, "Cu 3d": 6, "the rest": 76}, "states_at_the_fermi_level_per_eV_per_atom_of_its_element": {"Cu 3d": 0.087, "Ag 4d": 0.037, "Au 5d": 0.077}}, "structure": {"cell": {"a": 7.252, "b": 2.86, "c": 8.9, "beta": 94.52}, "sites": [["Cu", "2m", 0.4274, 0, 0.369], ["Ag", "1a", 0, 0, 0], ["Ag", "2m", 0.0482, 0, 0.3253], ["Ag", "2m", 0.3357, 0, 0.8559], ["Au", "2n", 0.2613, 0.5, 0.5738], ["Au", "2n", 0.3058, 0.5, 0.1348]], "relaxed_in": "r²SCAN", "starting_structure": "a calculated one from the Alexandria database"}, "ground_state": {"method": "r²SCAN", "program": "our DFT code", "energy_above_hull_meV_per_atom": 37, "magnetic_order": "none"}, "notes_on_the_results": {"notes": ["Within 1.5 eV of the Fermi level the density of states, per eV and atom and averaged over about 0.1 eV, is highest (0.36) at the lower end of that range. Within 1.5 eV of the Fermi level it is lowest (0.24) at −0.55 eV.", "The rest of the states lies in shells that aren't named, such as most elements' outer s, or in no orbital, as between the atoms. At the Fermi level it is so large that the named shells are a poor description. Most metals' empty p shells aren't projected on, so their neighbours' counts and shares take in part of that weight."]}, "run_times": {"this_property": ["Our DFT code, r²SCAN single point with density of states (11 atoms, 240 k-points, 1,656-point k-mesh for the density of states): 48 s on 16 vCPUs (AMD EPYC)."]}}